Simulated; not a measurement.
{"formula": "Ca3In2Sn", "space_group": "Cmmm", "property": "electric field gradients and quadrupole couplings", "method": {"name": "r²SCAN", "program": "dft", "known_error": "In our tests on 74 crystals, 83 quadrupole couplings of various elements lay typically 10% from the measured ones, and within 25% four times in five, though small ones can be far off."}, "notes": ["The gradients are for atoms at rest. Vzz is the tensor's principal value of largest size. A coupling is the size of eQVzz/h, for the isotope's tabulated quadrupole moment Q (Stone, IAEA, INDC(NDS)-0833, 2021). A site's number counts its element's sites in the structure's order.", "Spin–orbit coupling is left out, which can move the gradients at and beside In and Sn. In our tests it moved some heavy elements' by next to nothing, and Bi's in Bi₂Se₃ by over half."], "caution": "Some of these results are doubtful; see the notes after them.", "values": {"sites": {"Ca1": {"Vzz_1e21_V_per_m2": -1.36, "asymmetry": 0.25, "isotope": "43Ca", "quadrupole_coupling_size_MHz": 1.34, "highest_NQR_line_MHz": 0.285}, "Ca2": {"Vzz_1e21_V_per_m2": 0.56, "asymmetry": 0.57, "isotope": "43Ca", "quadrupole_coupling_size_MHz": 0.548, "highest_NQR_line_MHz": 0.113}, "In": {"Vzz_1e21_V_per_m2": -0.96, "asymmetry": 0.73, "Vzz_axis": "along a", "isotope": "115In", "quadrupole_coupling_size_MHz": 17.9, "highest_NQR_line_MHz": 2.85}, "Sn": {"Vzz_1e21_V_per_m2": 12.3, "asymmetry": 0.1}}}, "structure": {"cell": {"a": 5.476, "b": 16.784, "c": 3.7}, "sites": [["Ca", "2a", 0, 0, 0], ["Ca", "4i", 0, 0.34, 0], ["In", "4j", 0, 0.1794, 0.5], ["Sn", "2c", 0.5, 0, 0.5]], "relaxed_in": "r²SCAN", "starting_structure": "a calculated one from the Alexandria database"}, "ground_state": {"method": "r²SCAN", "program": "dft", "energy_above_hull_meV_per_atom": 64, "magnetic_order": "none"}, "notes_on_the_results": {"notes": ["At In, a coarser mesh of k-points changes the gradient by 7%.", "By Löwdin's projections, In's p orbital along the axis of Vzz holds 0.77 electrons, and the two across it 0.77 each on average. These counts move charge from anions to cations, so they compare only between sites with like neighbours, and to about 0.03 electron. In our tests an imbalance of under 0.2 electron followed the gradient poorly.", "At Ca1, Ca2 and Sn, a coarser mesh of k-points may change the gradient by up to a quarter, or by 0.04 × 10²¹ V/m² where it is small."]}, "run_times": {"this_property": ["r²SCAN single point with electric field gradients (6 atoms, 2,250 k-points): 16 s on 16 vCPUs (AMD EPYC).", "r²SCAN single point with electric field gradients (6 atoms, 1,056 k-points): 22 s on 4 vCPUs (AMD EPYC).", "r²SCAN single point (6 atoms, 486 k-points): 26 s on 4 vCPUs (AMD EPYC).", "Together these used 7.5 vCPU-minutes."]}}